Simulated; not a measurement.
{"formula": "CoNiB2", "space_group": "Amm2", "property": "plasma frequency and Fermi velocity", "method": {"name": "r²SCAN", "program": "The DFT code and BoltzTraP2 26.3.1", "known_error": "In our tests on 28 metals, its plasma frequencies missed the measured ones by 13% in the median and were mostly too high, most of all in the magnets Fe and FeSn, at 1.7 and 2.6 times the measured."}, "notes": ["BoltzTraP2 interpolated the bands from 1319 irreducible k-points. The sums over the Fermi surface are at 300 K, without spin–orbit coupling. The plasma frequency is Drude's, unscreened. All electrons are taken to have one mean free path λ, which isn't calculated. Correlations that make electrons heavier are left out.", "These are the figures of the magnetic order that is given, and can change much with that order.", "The remaining notes are on the crystal's structure and ground state.", "r²SCAN puts the magnetic metals Cr, Fe and Co too low in energy beside many of their compounds, so one that has been made can seem unstable, most of all where that element is among its competing phases.", "r²SCAN can give a metal moments that are too large, or that the real one lacks, and can choose the wrong order."], "values": {"plasma_frequency_eV": 3.17, "rms_fermi_velocity_1e5_m_per_s": 3.47, "resistivity_times_mean_free_path_1e-16_ohm_m2": 19.4, "lowest_plasma_frequency_eV": 3.14, "highest_plasma_frequency_eV": 3.21, "resistivity_times_mean_free_path_along_best_axis_1e-16_ohm_m2": 19.2, "resistivity_times_mean_free_path_along_worst_axis_1e-16_ohm_m2": 19.6}, "structure": {"cell": {"a": 2.976, "b": 2.909, "c": 7.207}, "sites": [["Co", "2a", 0, 0, 0], ["Ni", "2b", 0.5, 0, 0.2866], ["B", "2a", 0, 0, 0.7109], ["B", "2b", 0.5, 0, 0.5708]], "relaxed_in": "r²SCAN", "starting_structure": "a calculated one from the Open Quantum Materials Database"}, "ground_state": {"method": "r²SCAN", "program": "dft", "energy_above_hull_meV_per_atom": 18, "magnetic_order": "antiferromagnetic"}, "notes_on_the_results": {"notes": ["The plasma frequency is 3.21 eV along c, 3.15 along b and 3.14 along a, with a root mean square of 3.17. On their own k-mesh, these sums have 0.25 states per eV and atom at the Fermi level.", "The resistivity times λ is 19.2 × 10⁻¹⁶ Ω m² along c, 19.5 along a and 19.6 along b, with a harmonic mean of 19.4."]}, "run_times": {"this_property": ["r²SCAN single point with band energies, 6 runs (8 atoms, 3,645 k-points, spin-polarised): from 27 s (bands at 192 k-points) to 48 s (bands at 659 k-points) on 16 vCPUs (AMD EPYC), summing to 3.9 min.", "BoltzTraP2, band interpolation and Boltzmann transport, 3 runs (8 atoms, 8 bands): from 5 s (192 irreducible k-points) to 15 s (1,319 irreducible k-points) on 4 vCPUs (AMD EPYC), summing to 27 s.", "Together these used 64 vCPU-minutes."]}}